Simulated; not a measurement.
{"formula": "GdScCl6", "space_group": "C2", "property": "band gap", "method": {"name": "HSE06, without phonons or spin–orbit coupling", "program": "dft", "known_error": "In our tests on ten ionic halides to which it gave 4 to 6 eV, HSE06 was 1.1 to 2.6 eV narrower than the measured band gap."}, "notes": ["The least direct gap is taken within one spin.", "HSE06 with spin–orbit coupling isn't set up here for magnets.", "Coordinates of k are in the reciprocal axes of the conventional cell.", "The remaining notes are on the crystal's structure and ground state.", "r²SCAN+rVV10 can choose the wrong magnetic order, or give one to a crystal that really has none."], "caution": "The crystal's structure or ground state is in some doubt; see the notes after the results.", "values": {"band_gap_eV": 5.21, "gap_type": "indirect", "valence_top_at": "Γ", "conduction_bottom_at": "zone-boundary point k = (0, 1, 0)", "least_direct_gap_eV": 5.32, "least_direct_gap_at": "zone-boundary point k = (0, 1, 0)", "band_gap_with_spin_orbit_eV": null}, "structure": {"cell": {"a": 6.66, "b": 11.52, "c": 6.281, "beta": 110.69}, "sites": [["Gd", "2a", 0, 0, 0], ["Sc", "2a", 0, 0.6677, 0], ["Cl", "4c", 0.2221, 0.8237, 0.2487], ["Cl", "4c", 0.2282, 0.6622, 0.7606], ["Cl", "4c", 0.2432, 0.5167, 0.2441]], "relaxed_in": "r²SCAN+rVV10", "starting_structure": "a calculated one from the Open Quantum Materials Database"}, "ground_state": {"method": "r²SCAN+rVV10", "program": "dft", "energy_above_hull_meV_per_atom": 37, "band_gap_eV": 4.01, "magnetic_order": "ferromagnetic", "kind_of_order_is_decided_in_this_method": false}, "notes_on_the_results": {"notes": ["Both edges belong to the majority spin.", "The remaining notes are on the crystal's structure and ground state.", "The magnetic order is undecided, since the lowest states are too close to rank with confidence.", "The gap depends on the order: in r²SCAN+rVV10 and on the same k-points, another state, with opposed spins and no net moment, has a gap that is 0.07 eV wider."]}, "run_times": {"this_property": ["HSE06 single point with band energies (8 atoms, 3×3×3 k-mesh, bands at 7 k-points, spin-polarised): 14 s on 16 vCPUs (AMD EPYC)."]}}